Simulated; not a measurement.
{"formula": "Sc2Ni3Al9", "space_group": "C2/c", "property": "magnetic moments under pressure", "method": {"name": "r²SCAN, from cells of slightly less and more volume with the shape and atoms relaxed, at 0 K", "program": "dft", "known_error": "In our tests of r²SCAN on three strongly magnetic metals, the net moment's fall with pressure was within 12% of the measured one in two of them, but three times too small in YFe₂, and in 29 crystals whose d ln m/d ln V was 1 or more, another meta-GGA found no magnetic order in half, and typically differed by a factor of two in the rest."}, "caution": "The crystal's structure or ground state is in some doubt; see the notes after the results.", "structure": {"cell": {"a": 12.693, "b": 7.282, "c": 9.925, "beta": 115.07}, "sites": [["Sc", "8f", 0.1699, 0.0837, 0.2499], ["Ni", "4c", 0.25, 0.25, 0], ["Ni", "8f", 0.0858, 0.2433, 0.5006], ["Al", "4e", 0, 0.3604, 0.25], ["Al", "8f", 0.0587, 0.0768, 0.9253], ["Al", "8f", 0.1028, 0.4131, 0.0527], ["Al", "8f", 0.1088, 0.3101, 0.7482], ["Al", "8f", 0.2281, 0.4143, 0.4281]], "relaxed_in": "r²SCAN", "starting_structure": "a calculated one from the Alexandria database"}, "values": {"log_moment_slope_with_log_volume": 3.55, "hydrostatic_bulk_modulus_GPa": 119}, "ground_state": {"method": "r²SCAN", "program": "dft", "energy_above_hull_meV_per_atom": 0, "magnetic_order": "ferromagnetic", "kind_of_order_is_decided_in_this_method": false}, "notes_on_the_results": {"notes": ["With 2% less and more volume (steps of 0.02 in ln V), and the shape and atoms relaxed, in the same magnetic order, the pressure changes by +2.48 and −2.28 GPa, which is a bulk modulus of 119 GPa. Each 1% of volume changes a by 0.31%, b by 0.31% and c by 0.38%, and the angles too.", "The integral of the spin density's size, which is 0.07 μB per atom, changes by −7.60% when squeezed and by +6.62% when stretched, so d ln m/d ln V is 3.55. The net moment changes by −0.047 and +0.040 μB per formula unit.", "The remaining notes are on the crystal's structure and ground state.", "The magnetic order is undecided, since the lowest states are too close to rank with confidence. DFT often gives a metal weak moments that the real one lacks, so this one's may not be real."]}, "run_times": {"this_property": ["r²SCAN relaxation in a fixed cell, 7 runs (28 atoms, 240 k-points, spin-polarised): from 82 s (2 steps) to 3.8 min (4 steps) on 16 vCPUs, summing to 19 min."]}}